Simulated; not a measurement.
{"formula": "LaRh3Si2", "space_group": "P6/mmm", "property": "surface energy and work function", "of": {"face": "(0 0 0 1)", "terminations": ["3 Rh, with LaSi2 at 1.82 Å beneath it as cut", "LaSi2, with 3 Rh at 1.82 Å beneath it as cut"]}, "method": {"name": "r²SCAN on a slab", "program": "dft", "known_error": "In our r²SCAN tests, work functions were 0.2 eV too low on average and up to 0.7 (37 faces of 16 crystals), and five elements' mean surface energies within 21% of measurement; compounds' are untested."}, "notes": ["The surface stress is rough: in our test on one face of a metal, it went from 0.8 to 1.9 N/m with the mesh and the thickness.", "The cut breaks 21.9 La–Rh (3.35 Å), 21.9 Rh–Si (2.44 Å) and 3.6 La–La (3.63 Å) bonds per nm², for the two new faces together.", "The slab's two sides differ, so its energy and stress are their means, and any pair of numbers is in the order of the terminations.", "The slab is bare and stoichiometric. A learned potential (PET-OMat) chose its cut and starting positions, from which r²SCAN relaxed it, with its middle held. A reconstruction may have been missed, and no other thickness was tried.", "The remaining notes are on the crystal's structure and ground state.", "A real form can lie above another if it is made at high pressure or temperature. DFT can also misrank two forms, as r²SCAN puts rutile above anatase, and hcp Co above bcc."], "caution": "Some of these results are doubtful; see the notes after them.", "values": {"mean_surface_energy_J_per_m2": 2.04, "work_function_eV": [4.66, 3.49], "mean_tensile_surface_stress_averaged_over_directions_N_per_m": 1.3, "outer_atoms_move_out_from_slab_middle_A": [{"Rh": -0.18}, {"La": 0.12, "Si": -0.03}]}, "structure": {"cell": {"a": 5.625, "c": 3.635}, "sites": [["La", "1a", 0, 0, 0], ["Rh", "3g", 0.5, 0, 0.5], ["Si", "2c", "1/3", "2/3", 0]], "relaxed_in": "r²SCAN", "starting_structure": "a calculated one from the Materials Project", "slab": {"atoms": 24, "thickness_A": 14.5, "surface_cell": {"a": 5.63, "b": 5.63, "gamma": 120.0}}}, "ground_state": {"method": "r²SCAN", "program": "dft", "energy_above_hull_meV_per_atom": 44, "magnetic_order": "none"}, "notes_on_the_results": {"notes": ["Another cut of this face, which the learned potential puts about as low or lower, wasn't calculated to the end or failed a check.", "The remaining notes are on the crystal's structure and ground state.", "The crystal lies 44 meV per atom above another structure of this formula, one from the Materials Project in space group Imma."]}, "run_times": {"this_property": ["The learned potential PET-OMat, first guess at the structure, which DFT may not use (6 atoms): 9 s on 4 vCPUs (Intel Xeon).", "The learned potential PET-OMat, screening and relaxations of candidate slabs, 3 runs (at most 112 atoms): from 49 s (1 face) to 4.7 min (11 faces) on 16 vCPUs (AMD EPYC), summing to 6.6 min.", "r²SCAN relaxation in a fixed cell, 6 runs (cell with vacuum): from 19 s (24 atoms, 49 k-points, 5 steps) to 2.5 min (36 atoms, 36 k-points, 11 steps) on 16 vCPUs (AMD EPYC), summing to 7.3 min.", "r²SCAN single point, 9 runs: from 14 s (24 atoms, 100 k-points, cell with vacuum) to 2.4 min (60 atoms, 45 k-points, cell with vacuum) on 16 vCPUs (AMD EPYC), summing to 8.0 min.", "r²SCAN single point, 3 runs (6 atoms): from 12 s (1,800 k-points) to 41 s (2,430 k-points) on 4 vCPUs, summing to 93 s.", "Together these used 6.0 vCPU-hours.", "These runs were for 6 cuts of its faces together."]}}